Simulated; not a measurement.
{"formula": "LaYAgAu", "space_group": "Amm2", "property": "orbital make-up of the electronic states", "method": {"name": "r²SCAN, with Löwdin's projections of the states", "program": "our DFT code", "known_error": "In our tests on 61 crystals, our DFT code and VASP agreed within 0.05 eV on a centre and 1 point on a share nine times in ten, but another choice of orbitals often changes a share by 10 to 60% of itself, and typically moves a centre by 0.1 eV, or by 0.3 for an early metal's d and 0.7 for a metal's p."}, "notes": ["Our DFT code projects the states on free atoms' orbitals, made orthogonal by Löwdin's method, and our own script averages over energy, so counts and shares are approximate.", "A shell's centre is the mean energy of the middle 80% of its filled states, over all its element's atoms, and its marks are the means around their 10% and 90% points. Its count includes its share of the bonds, so a formally empty shell has one too.", "Energies are from the Fermi level, and states are counted down to −12 eV, or −17 for La 5d and Y 4d. A shell may have gaps between its marks, so its centre is a mean and needn't be a level. Weight in a distant band can pull a mark far out, and the centre too.", "Densities of states are of both spins, and are converged to about 5%, except beside narrow peaks and in dips. Those at the Fermi level are averaged over about 0.1 eV, so beside a steep edge they take in its tail.", "The rest of the states lies in shells that aren't named, such as most elements' outer s, or in no orbital, as between the atoms. Most metals' empty p shells aren't projected on, so their neighbours' counts and shares take in part of that weight.", "The d shells of La and Y are wide enough to take in part of the neighbours' states, so their weight in the filled states and at the Fermi level can be too high.", "The f shell of La is empty in the free atom, so its count is mixed in from other states, and its weight in the filled states and at the Fermi level depends much on the projection.", "These states are calculated without spin–orbit coupling, which would split Au 5d."], "structure": {"cell": {"a": 4.764, "b": 3.88, "c": 11.313}, "sites": [["La", "2a", 0, 0, 0], ["Y", "2b", 0.5, 0, 0.2756], ["Ag", "2b", 0.5, 0, 0.5587], ["Au", "2a", 0, 0, 0.7244]], "relaxed_in": "r²SCAN", "starting_structure": "a calculated one from the Alexandria database"}, "values": {"filled_shells": {"La 5d": {"electrons_per_atom": 2.4, "centre_eV": -2.05, "lower_mark_eV": -5.6, "upper_mark_eV": -0.2}, "La 4f": {"electrons_per_atom": 0.2, "centre_eV": -1.93, "lower_mark_eV": -5.5, "upper_mark_eV": -0.1}, "Y 4d": {"electrons_per_atom": 2.0, "centre_eV": -1.92, "lower_mark_eV": -5.4, "upper_mark_eV": -0.2}, "Ag 4d": {"electrons_per_atom": 9.7, "centre_eV": -5.47, "lower_mark_eV": -5.9, "upper_mark_eV": -4.7}, "Au 5d": {"electrons_per_atom": 9.5, "centre_eV": -5.0, "lower_mark_eV": -5.8, "upper_mark_eV": -4.4}}, "states_at_the_fermi_level_per_eV_per_atom": 0.7, "mean_states_per_eV_per_atom_in_ranges_from_the_fermi_level": {"−1.5 to 0 eV": 0.61, "−0.3 to 0 eV": 0.81, "0 to 0.3 eV": 0.76, "0 to 1.5 eV": 1.09}, "shares_at_the_fermi_level_percent": {"La 5d": 36, "Y 4d": 33, "La 4f": 5, "Au 5d": 1, "Ag 4d": 1, "the rest": 24}, "states_at_the_fermi_level_per_eV_per_atom_of_its_element": {"La 5d": 1.01, "La 4f": 0.13, "Y 4d": 0.92, "Ag 4d": 0.033, "Au 5d": 0.041}}, "ground_state": {"method": "r²SCAN", "program": "our DFT code", "energy_above_hull_meV_per_atom": 31, "magnetic_order": "none"}, "notes_on_the_results": {"notes": ["Within 1.5 eV of the Fermi level the density of states, per eV and atom and averaged over about 0.1 eV, is highest (1.41) at +1.10 eV. Within 1.5 eV of the Fermi level it is lowest (0.25) at the lower end of that range."]}, "run_times": {"this_property": ["Our DFT code, r²SCAN single point with density of states (4 atoms, 800 k-points, 4,536-point k-mesh for the density of states): 31 s on 16 vCPUs (AMD EPYC)."]}}